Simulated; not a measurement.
{"formula": "ScCrV2O6", "space_group": "P1", "property": "lattice thermal conductivity", "of": {"temperature_K": 600}, "method": {"name": "the phonons' Boltzmann equation with three-phonon, four-phonon and isotope scattering but none by spins, and wave-like tunnelling between branches, on forces from r²SCAN+U", "program": "The DFT code, phono3py 4.13 and FourPhonon 1.3, with our own scripts for the force constants", "known_error": "Our test against measurement left out runs that failed such a check."}, "notes": ["The crystal is taken as perfectly ordered, and any mixing of its elements on one kind of site, as in a solid solution, would usually lower the conductivity, and greatly if their masses differ widely.", "The forces are those of the antiferromagnetic state that was calculated, at 0 K. Heat that the spins carry is left out, and so is their scattering of phonons. That scattering would lower the lattice's part, above all where the spins are disordered. In our test at 300 K, MnF₂, MnO and MnTe, and NiO and Fe₂O₃ with a U, came out at 0.7 to 1.4 times their measured conductivities, but Cr₂O₃ at 3.4 times.", "An element's sites are numbered in the order in which the structure lists them.", "Wavevectors q are in the reciprocal axes of the conventional cell.", "The remaining notes are on the crystal's structure and ground state.", "In our tests on oxides, the gap in r²SCAN with a U missed measured ones by 0.5 eV on average, and was about as often too wide as too narrow.", "r²SCAN+U can choose the wrong magnetic order, or give one to a crystal that really has none.", "With a U, an order of the d orbitals can distort a crystal far more than it really does."], "caution": "Some of these results are doubtful; see the notes after them.", "values": {"conductivity_W_per_m_K": null}, "structure": {"cell": {"a": 5.076, "b": 5.089, "c": 5.47, "alpha": 90.7, "beta": 117.23, "gamma": 119.34}, "sites": [["Sc", "1a", 0, 0, 0], ["Cr", "1a", 0.9767, 0.4901, 0.4682], ["V", "1a", 0.5745, 0.2934, 0.8683], ["V", "1a", 0.5851, 0.7991, 0.3888], ["O", "1a", 0.0801, 0.891, 0.6669], ["O", "1a", 0.0946, 0.6878, 0.1859], ["O", "1a", 0.4634, 0.575, 0.6787], ["O", "1a", 0.4947, 0.4118, 0.1834], ["O", "1a", 0.7668, 0.0966, 0.1741], ["O", "1a", 0.7726, 0.1966, 0.6693]], "relaxed_in": "r²SCAN+U (U = 1 eV on Cr and 1 eV on V)", "starting_structure": "a calculated one from the Alexandria database"}, "ground_state": {"method": "r²SCAN+U", "program": "dft", "energy_above_hull_meV_per_atom": 34, "magnetic_order": "antiferromagnetic"}, "notes_on_the_results": {"notes": ["Those differ slightly, which adds to the error of any difference between the runs, and can by itself fail a check.", "The conductivity isn't settled, since the fitted force constants miss the cubic forces by 32.5%, where the limit is 25%. That is a failure of the fit, which in a magnet or a metal can come of the electrons changing their state as the atoms move.", "The solution itself came to 7.65 W/(m K), as a mean over directions. That and the figures below may be far off, and count as no values. The force constants were fitted to the forces in 142 randomly displaced supercells, with Born charges found by perturbation theory with PBEsol+U, on the crystal as relaxed in that, with a U of 2.8 eV on Cr and 2.4 eV on V.", "By direction, the solution came to 7.72 W/(m K) along a, 8.07 along b and 7.11 along c, and its principal values are 6.99, 7.61 and 8.36. The lowest lies 22° from c.", "The heat capacity is 3.67 MJ/(m³ K). In displacements as large as classical thermal motion's, the cubic forces are 22% of the harmonic ones. The strongest bonds set that figure, which says little of a loosely held atom. Over all the modes, most of which carry little heat, the phonons' widths are on average 2.5% of their frequencies. Four-phonon collisions make 5% of the scattering of those that carry the heat.", "Half of the heat is carried by phonons below 101 cm⁻¹, and nine tenths below 263, in a spectrum that reaches 690. Half is carried by free paths of over 22 nm, in modes that hold 0.81% of the heat capacity. Half is carried by phonons that are faster than 4.2 km/s, and half by those that live longer than 4.5 ps. These medians follow whichever modes still carry the heat, so more scattering can raise them.", "By frequency, in steps of 50 cm⁻¹ from zero, the shares of the heat are 15, 34, 24, 9, 5, 6 and 2%, with 4% above 350. By branch, counted from the lowest at each wavevector, the first 6 carry 25, 27, 28, 2, 2 and 2%, and the other 24 together 13%.", "These are the 8 modes with the largest shares of the heat on this mesh of 1,089 wavevectors, each with its number of equivalent wavevectors, its frequency, speed and lifetime, and their joint share: branch 3 at q = (0, 0, 1/9), ×2, 65 cm⁻¹, 8.0 km/s, 25 ps, 3.0%; branch 3 at q = (1/11, −1/11, 0), ×2, 63 cm⁻¹, 8.6 km/s, 21 ps, 2.8%; branch 3 at q = (0, 1/11, 0), ×2, 60 cm⁻¹, 8.1 km/s, 20 ps, 2.3%; branch 3 at q = (1/11, 0, −1/9), ×2, 62 cm⁻¹, 7.9 km/s, 16 ps, 1.9%; branch 2 at q = (1/11, 0, 0), ×2, 39 cm⁻¹, 4.5 km/s, 50 ps, 1.8%; branch 2 at q = (0, 1/11, −1/9), ×2, 39 cm⁻¹, 4.2 km/s, 47 ps, 1.5%; branch 2 at q = (−1/11, 1/11, 1/9), ×2, 39 cm⁻¹, 4.2 km/s, 41 ps, 1.3%; branch 1 at q = (1/11, 0, 0), ×2, 32 cm⁻¹, 4.4 km/s, 36 ps, 1.2%. The modes nearest Γ also stand for the longer waves that the mesh misses, so their shares, and those of the lowest frequencies, depend on the mesh.", "It would be 5% higher without four-phonon scattering, the same with one isotope of each element, and the same by relaxation times. Tunnelling between modes gives 8% of it, or 0.62 W/(m K), which is left out of the shares of the heat above. Our own correction for the longest sound waves, which phono3py's mesh samples poorly, gives 12% of the conductivity. In grains of 100 nm, whose walls scatter every phonon, it is 5.67 W/(m K), or 74% as much. That includes 0.63 W/(m K) of tunnelling, which was calculated again with the walls' scattering added to the modes' widths. Of the heat in those grains, tunnelling aside, half is carried below 122 cm⁻¹ and nine tenths below 287, and the lowest three branches carry 73%. With tunnelling, the conductivity within such a grain is 5.77 W/(m K) along a, 5.96 along b and 5.34 along c. Tunnelling isn't calculated again for the mean values without four-phonon scattering and with one isotope of each element, but is held at 0.62 W/(m K).", "By the fitted force constants, the lowest optical mode at Γ is 218 cm⁻¹, with 43% of its kinetic energy on V (22% on V2 and 21% on V1), 35% on Sc and 16% on Cr; and the lowest mode of the waves that double the cell, at q = (1/2, 0, 0), is 138 cm⁻¹, moving the atoms mostly along c, with 37% of its kinetic energy on V (22% on V2 and 16% on V1), 27% on O, 24% on Sc and 11% on Cr. A mode can be low because its atoms are heavy, so these shares needn't show which atom is held most loosely.", "A separate calculation of its harmonic spectrum, by frozen waves, found no imaginary mode at its own wavevectors.", "The remaining notes are on the crystal's structure and ground state.", "The crystal's relaxation began in space group R3 with 10 atoms in the primitive cell, and didn't keep that symmetry.", "Against the structure on which the magnetic orders were first compared, the lowest one's relaxation strains the crystal by up to 1.2% and shifts atoms by up to 0.06 Å."]}, "run_times": {"this_property": ["Drawing of randomly displaced supercells: 4 s on 4 vCPUs (AMD EPYC).", "r²SCAN+U single point, 143 runs (spin-polarised): from 35 s (60 atoms, 2×2×2 k-mesh) to 19 min (100 atoms, 18 k-points) on 16 vCPUs (AMD EPYC), summing to 5.1 h.", "r²SCAN+U single point, with its SCF unconverged (100 atoms, 2×2×2 k-mesh, spin-polarised): 18 min on 16 vCPUs (AMD EPYC).", "r²SCAN+U single point (100 atoms, 2×2×2 k-mesh, spin-polarised): 48 min on 32 vCPUs (Intel Xeon).", "r²SCAN+U single point, 2 runs (60 atoms, 2×2×2 k-mesh, spin-polarised): 16 to 23 min each on 16 vCPUs (AMD EPYC).", "PBEsol+U single point, 4 runs (20 atoms, spin-polarised): from 14 s (24 k-points, light settings) to 38 s (60 k-points) on 4 vCPUs (AMD EPYC), summing to 98 s.", "PBEsol+U single point (20 atoms, 210 k-points, spin-polarised): 30 s on 16 vCPUs (AMD EPYC).", "PBEsol+U search for the lowest filling of the orbitals, 2 runs (20 atoms, 18 k-points, spin-polarised, light settings): 12 to 82 s each on 4 vCPUs (AMD EPYC).", "PBEsol+U relaxation (20 atoms, 60 k-points, spin-polarised, 7 steps): 25 s on 16 vCPUs (AMD EPYC).", "PBEsol+U single point with band energies, 2 runs (20 atoms, 210 k-points, spin-polarised): 22 s (bands at 44 k-points) and 56 s (bands at 133 k-points) on 16 vCPUs (AMD EPYC).", "PBEsol+U DFPT permittivity and Born charges with their ground state (20 atoms, 108 k-points, 144-point k-mesh for the field's response in a reduced basis, spin-polarised): 7.0 min on 16 vCPUs (AMD EPYC).", "phono3py and FourPhonon, phonon Boltzmann transport with three-phonon scattering and randomly sampled four-phonon processes, after a fit of force constants to given forces (10 atoms, 1,089 three-phonon q-points): 20 min on 16 vCPUs (AMD EPYC).", "Together these used 130 vCPU-hours."]}}